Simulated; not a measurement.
{"material": "amorphous Ge₀.₉Be₀.₁O₁.₉ on 4H-SiC", "family": "amorphous insulators on GaN and silicon carbide", "design": {"channel": "4H-SiC", "host": "Ge", "guest": "Be", "share": 0.1, "nitrogen": 0}, "what": "one periodic stack of amorphous Ge₀.₉Be₀.₁O₁.₉ and 4H-SiC(0001), with two interfaces", "formula": "Be4C120Ge34H24O84Si120", "method": "Quenched from the melt with the learned potential PET-MAD, and partly relaxed in r²SCAN with the channel's inner planes held. The barriers use this stack's line-up, HSE06 edges for the channel, and dielectric-dependent PBE0 edges for the vibrating glass. The channel is two mirrored halves, whose backs are capped with hydrogen and face each other across a gap.", "check_against_measurements": {"summary": "Barriers for holes were compared with 18 photoemission values from three groups, mostly of simple oxides on GaN. A change of insulator within one group's values was 0.63 eV off, against 1.03 eV for predicting no change, but among the metal oxides alone it was hardly better than predicting no change. Barriers for electrons failed the same check (1.6 eV off, no better than no change), and oxynitrides, the interface's own dipole and the other properties are unchecked.", "properties": {"barrier for holes": {"bar": "missed, with an error in a change of 0.63 eV, where 0.5 was allowed and predicting no change gives 1.03", "least_change_taken_as_resolved": "0.65 eV"}}, "failed": {"barrier for electrons": "an error in a change of 1.63 eV, against a bar of 0.50 and 1.60 for predicting no change"}}, "known_limit": "Against 12 measured cases on GaN and SiC, ten of this method's conduction edges were within about 0.8 eV, as often high as low. MgO's was about 3 eV too low, and that of an oxide of Al and Ti 1.5 eV too high. So a change in the barrier for electrons between insulators was no better than predicting none.", "caveats": ["By our own rule, a cell is partly crystallised if its cations' strongest Bragg peak is over half a perfect crystal's. Glassy ones have 0.15 to 0.4 of it, and some lie between.", "The hybrid's gaps of these glasses can miss those of real films by about 2 eV either way. Silica's is 9.9 eV against a measured 8.9 (Afanas'ev and Stesmans, 2000), and MgO's barriers on GaN are 2.3 eV for holes and 0.1 for electrons, against a measured 1.2 and 2.8 (Supardan and colleagues, 2019)."], "quench_ps": 13.8, "partly_crystallised": false, "strongest_bragg_peak_of_the_cations": 0.26, "barriers_ev": {"electrons": -0.26, "holes": 3.873}, "r2scan_gap_at_one_k_point_ev": 1.451, "largest_force_left_ev_angstrom": 0.103, "structure_from_learned_potential": {"lattice_angstrom": [[9.228, 5.328, 0.0], [-9.228, 5.328, 0.0], [0.0, 0.0, 47.288]], "sites_fractional": [["Si", 0.9981, 0.5061, 0.5792], ["Si", 0.1677, 0.8355, 0.5759], ["Si", 0.0017, 0.9985, 0.5795], ["Si", 0.1689, 0.3401, 0.5803], ["Si", 0.329, 0.6669, 0.5794], ["Si", 0.3321, 0.1698, 0.5782], ["Si", 0.4969, 0.5052, 0.5804], ["Si", 0.6688, 0.8403, 0.5813], ["Si", 0.4983, 0.0036, 0.5791], ["Si", 0.6724, 0.339, 0.5812], ["Si", 0.8331, 0.6699, 0.5787], ["Si", 0.8333, 0.1689, 0.5799], ["C", 0.1662, 0.668, 0.5651], ["C", 0.3337, 0.0036, 0.565], ["C", 0.1645, 0.1698, 0.5665], ["C", 0.3325, 0.5034, 0.5656], ["C", 0.4994, 0.8348, 0.5674], ["C", 0.5023, 0.3381, 0.5676], ["C", 0.6658, 0.6714, 0.5674], ["C", 0.8355, 0.0025, 0.5669], ["C", 0.667, 0.1693, 0.5665], ["C", 0.8329, 0.504, 0.5655], ["C", 0.0002, 0.8349, 0.5647], ["C", 0.9996, 0.3373, 0.5673], ["Si", 0.1664, 0.6662, 0.5257], ["Si", 0.3338, 0.0009, 0.5256], ["Si", 0.1658, 0.1673, 0.5265], ["Si", 0.3332, 0.5005, 0.5262], ["Si", 0.5002, 0.8333, 0.5269], ["Si", 0.501, 0.3346, 0.527], ["Si", 0.6662, 0.6676, 0.5269], ["Si", 0.8335, 0.0002, 0.5267], ["Si", 0.6668, 0.1674, 0.5267], ["Si", 0.833, 0.5004, 0.5262], ["Si", 0.9996, 0.8335, 0.5255], ["Si", 0.9998, 0.3339, 0.5269], ["C", 0.1667, 0.5, 0.5131], ["C", 0.3333, 0.8333, 0.5131], ["C", 0.1667, 1.0, 0.5131], ["C", 0.3333, 0.3333, 0.5131], ["C", 0.5, 0.6667, 0.5131], ["C", 0.5, 0.1667, 0.5131], ["C", 0.6667, 0.5, 0.5131], ["C", 0.8333, 0.8333, 0.5131], ["C", 0.6667, 1.0, 0.5131], ["C", 0.8333, 0.3333, 0.5131], ["C", 0.0, 0.6667, 0.5131], ["C", 0.0, 0.1667, 0.5131], ["Si", 0.1667, 0.5, 0.473], ["Si", 0.3333, 0.8333, 0.473], ["Si", 0.1667, 1.0, 0.473], ["Si", 0.3333, 0.3333, 0.473], ["Si", 0.5, 0.6667, 0.473], ["Si", 0.5, 0.1667, 0.473], ["Si", 0.6667, 0.5, 0.473], ["Si", 0.8333, 0.8333, 0.473], ["Si", 0.6667, 1.0, 0.473], ["Si", 0.8333, 0.3333, 0.473], ["Si", 0.0, 0.6667, 0.473], ["Si", 0.0, 0.1667, 0.473], ["C", 0.1667, 0.6667, 0.4597], ["C", 0.3333, 0.0, 0.4597], ["C", 0.1667, 0.1667, 0.4597], ["C", 0.3333, 0.5, 0.4597], ["C", 0.5, 0.8333, 0.4597], ["C", 0.5, 0.3333, 0.4597], ["C", 0.6667, 0.6667, 0.4597], ["C", 0.8333, 0.0, 0.4597], ["C", 0.6667, 0.1667, 0.4597], ["C", 0.8333, 0.5, 0.4597], ["C", 0.0, 0.8333, 0.4597], ["C", 0.0, 0.3333, 0.4597], ["Si", 0.1667, 0.6667, 0.4198], ["Si", 0.3333, 0.0, 0.4198], ["Si", 0.1667, 0.1667, 0.4198], ["Si", 0.3333, 0.5, 0.4198], ["Si", 0.5, 0.8333, 0.4198], ["Si", 0.5, 0.3333, 0.4198], ["Si", 0.6667, 0.6667, 0.4198], ["Si", 0.8333, 0.0, 0.4198], ["Si", 0.6667, 0.1667, 0.4198], ["Si", 0.8333, 0.5, 0.4198], ["Si", 0.0, 0.8333, 0.4198], ["Si", 0.0, 0.3333, 0.4198], ["C", 1.0, 0.5, 0.4066], ["C", 0.1667, 0.8333, 0.4066], ["C", 0.0, 0.0, 0.4066], ["C", 0.1667, 0.3333, 0.4066], ["C", 0.3333, 0.6667, 0.4066], ["C", 0.3333, 0.1667, 0.4066], ["C", 0.5, 0.5, 0.4066], ["C", 0.6667, 0.8333, 0.4066], ["C", 0.5, 1.0, 0.4066], ["C", 0.6667, 0.3333, 0.4066], ["C", 0.8333, 0.6667, 0.4066], ["C", 0.8333, 0.1667, 0.4066], ["Si", 1.0, 0.5, 0.3665], ["Si", 0.1667, 0.8333, 0.3665], ["Si", 0.0, 0.0, 0.3665], ["Si", 0.1667, 0.3333, 0.3665], ["Si", 0.3333, 0.6667, 0.3665], ["Si", 0.3333, 0.1667, 0.3665], ["Si", 0.5, 0.5, 0.3665], ["Si", 0.6667, 0.8333, 0.3665], ["Si", 0.5, 1.0, 0.3665], ["Si", 0.6667, 0.3333, 0.3665], ["Si", 0.8333, 0.6667, 0.3665], ["Si", 0.8333, 0.1667, 0.3665], ["C", 0.1667, 0.6667, 0.3532], ["C", 0.3333, 0.0, 0.3532], ["C", 0.1667, 0.1667, 0.3532], ["C", 0.3333, 0.5, 0.3532], ["C", 0.5, 0.8333, 0.3532], ["C", 0.5, 0.3333, 0.3532], ["C", 0.6667, 0.6667, 0.3532], ["C", 0.8333, 0.0, 0.3532], ["C", 0.6667, 0.1667, 0.3532], ["C", 0.8333, 0.5, 0.3532], ["C", 0.0, 0.8333, 0.3532], ["C", 0.0, 0.3333, 0.3532], ["H", 0.1667, 0.6667, 0.3306], ["H", 0.3333, 0.0, 0.3306], ["H", 0.1667, 0.1667, 0.3306], ["H", 0.3333, 0.5, 0.3306], ["H", 0.5, 0.8333, 0.3306], ["H", 0.5, 0.3333, 0.3306], ["H", 0.6667, 0.6667, 0.3306], ["H", 0.8333, 0.0, 0.3306], ["H", 0.6667, 0.1667, 0.3306], ["H", 0.8333, 0.5, 0.3306], ["H", 0.0, 0.8333, 0.3306], ["H", 0.0, 0.3333, 0.3306], ["Si", 0.0036, 0.5, 0.9998], ["Si", 0.1665, 0.8332, 0.0012], ["Si", 0.0045, 0.0007, 0.9995], ["Si", 0.1688, 0.3356, 0.0008], ["Si", 0.3361, 0.6712, 0.9996], ["Si", 0.3355, 0.1688, 0.0009], ["Si", 0.4996, 0.5019, 0.9978], ["Si", 0.6649, 0.8405, 0.9985], ["Si", 0.5007, 0.003, 0.0015], ["Si", 0.6689, 0.3357, 0.0004], ["Si", 0.8401, 0.6719, 0.9973], ["Si", 0.8368, 0.1699, 0.0001], ["C", 0.1682, 0.6668, 0.0133], ["C", 0.3337, 0.0014, 0.0142], ["C", 0.1689, 0.1685, 0.0133], ["C", 0.3359, 0.5035, 0.0128], ["C", 0.5002, 0.8364, 0.0139], ["C", 0.5024, 0.3375, 0.0133], ["C", 0.6692, 0.6706, 0.0103], ["C", 0.8358, 0.0018, 0.0122], ["C", 0.6693, 0.1691, 0.0137], ["C", 0.8361, 0.5034, 0.0119], ["C", 0.0001, 0.834, 0.0138], ["C", 0.0017, 0.3345, 0.0143], ["Si", 0.167, 0.6663, 0.0531], ["Si", 0.3333, 0.0001, 0.0536], ["Si", 0.1669, 0.1667, 0.0532], ["Si", 0.334, 0.5007, 0.0529], ["Si", 0.5, 0.8336, 0.0534], ["Si", 0.5004, 0.3346, 0.0531], ["Si", 0.6673, 0.6674, 0.0519], ["Si", 0.8337, 0.0, 0.0527], ["Si", 0.6673, 0.1672, 0.0534], ["Si", 0.8339, 0.5011, 0.0526], ["Si", 0.9993, 0.8331, 0.0532], ["Si", 0.0002, 0.3335, 0.0535], ["C", 0.1667, 0.5, 0.0664], ["C", 0.3333, 0.8333, 0.0664], ["C", 0.1667, 1.0, 0.0664], ["C", 0.3333, 0.3333, 0.0664], ["C", 0.5, 0.6667, 0.0664], ["C", 0.5, 0.1667, 0.0664], ["C", 0.6667, 0.5, 0.0664], ["C", 0.8333, 0.8333, 0.0664], ["C", 0.6667, 1.0, 0.0664], ["C", 0.8333, 0.3333, 0.0664], ["C", 0.0, 0.6667, 0.0664], ["C", 0.0, 0.1667, 0.0664], ["Si", 0.1667, 0.5, 0.1065], ["Si", 0.3333, 0.8333, 0.1065], ["Si", 0.1667, 1.0, 0.1065], ["Si", 0.3333, 0.3333, 0.1065], ["Si", 0.5, 0.6667, 0.1065], ["Si", 0.5, 0.1667, 0.1065], ["Si", 0.6667, 0.5, 0.1065], ["Si", 0.8333, 0.8333, 0.1065], ["Si", 0.6667, 1.0, 0.1065], ["Si", 0.8333, 0.3333, 0.1065], ["Si", 0.0, 0.6667, 0.1065], ["Si", 0.0, 0.1667, 0.1065], ["C", 0.1667, 0.6667, 0.1198], ["C", 0.3333, 0.0, 0.1198], ["C", 0.1667, 0.1667, 0.1198], ["C", 0.3333, 0.5, 0.1198], ["C", 0.5, 0.8333, 0.1198], ["C", 0.5, 0.3333, 0.1198], ["C", 0.6667, 0.6667, 0.1198], ["C", 0.8333, 0.0, 0.1198], ["C", 0.6667, 0.1667, 0.1198], ["C", 0.8333, 0.5, 0.1198], ["C", 0.0, 0.8333, 0.1198], ["C", 0.0, 0.3333, 0.1198], ["Si", 0.1667, 0.6667, 0.1597], ["Si", 0.3333, 0.0, 0.1597], ["Si", 0.1667, 0.1667, 0.1597], ["Si", 0.3333, 0.5, 0.1597], ["Si", 0.5, 0.8333, 0.1597], ["Si", 0.5, 0.3333, 0.1597], ["Si", 0.6667, 0.6667, 0.1597], ["Si", 0.8333, 0.0, 0.1597], ["Si", 0.6667, 0.1667, 0.1597], ["Si", 0.8333, 0.5, 0.1597], ["Si", 0.0, 0.8333, 0.1597], ["Si", 0.0, 0.3333, 0.1597], ["C", 1.0, 0.5, 0.1729], ["C", 0.1667, 0.8333, 0.1729], ["C", 0.0, 0.0, 0.1729], ["C", 0.1667, 0.3333, 0.1729], ["C", 0.3333, 0.6667, 0.1729], ["C", 0.3333, 0.1667, 0.1729], ["C", 0.5, 0.5, 0.1729], ["C", 0.6667, 0.8333, 0.1729], ["C", 0.5, 1.0, 0.1729], ["C", 0.6667, 0.3333, 0.1729], ["C", 0.8333, 0.6667, 0.1729], ["C", 0.8333, 0.1667, 0.1729], ["Si", 1.0, 0.5, 0.213], ["Si", 0.1667, 0.8333, 0.213], ["Si", 0.0, 0.0, 0.213], ["Si", 0.1667, 0.3333, 0.213], ["Si", 0.3333, 0.6667, 0.213], ["Si", 0.3333, 0.1667, 0.213], ["Si", 0.5, 0.5, 0.213], ["Si", 0.6667, 0.8333, 0.213], ["Si", 0.5, 1.0, 0.213], ["Si", 0.6667, 0.3333, 0.213], ["Si", 0.8333, 0.6667, 0.213], ["Si", 0.8333, 0.1667, 0.213], ["C", 0.1667, 0.6667, 0.2263], ["C", 0.3333, 0.0, 0.2263], ["C", 0.1667, 0.1667, 0.2263], ["C", 0.3333, 0.5, 0.2263], ["C", 0.5, 0.8333, 0.2263], ["C", 0.5, 0.3333, 0.2263], ["C", 0.6667, 0.6667, 0.2263], ["C", 0.8333, 0.0, 0.2263], ["C", 0.6667, 0.1667, 0.2263], ["C", 0.8333, 0.5, 0.2263], ["C", 0.0, 0.8333, 0.2263], ["C", 0.0, 0.3333, 0.2263], ["H", 0.1667, 0.6667, 0.2489], ["H", 0.3333, 0.0, 0.2489], ["H", 0.1667, 0.1667, 0.2489], ["H", 0.3333, 0.5, 0.2489], ["H", 0.5, 0.8333, 0.2489], ["H", 0.5, 0.3333, 0.2489], ["H", 0.6667, 0.6667, 0.2489], ["H", 0.8333, 0.0, 0.2489], ["H", 0.6667, 0.1667, 0.2489], ["H", 0.8333, 0.5, 0.2489], ["H", 0.0, 0.8333, 0.2489], ["H", 0.0, 0.3333, 0.2489], ["Ge", 0.3078, 0.179, 0.6474], ["O", 0.0601, 0.5269, 0.8688], ["O", 0.3219, 0.9867, 0.8709], ["O", 0.9289, 0.18, 0.7726], ["Ge", 0.9125, 0.122, 0.6973], ["O", 0.0489, 0.4285, 0.8121], ["O", 0.4894, 0.3805, 0.7484], ["O", 0.8503, 0.1842, 0.9654], ["O", 0.4367, 0.1153, 0.7657], ["O", 0.0681, 0.8772, 0.7814], ["O", 0.6678, 0.5228, 0.9182], ["Ge", 0.7491, 0.0183, 0.6381], ["O", 0.5561, 0.5657, 0.8474], ["O", 0.4824, 0.1509, 0.9162], ["Ge", 0.8817, 0.6989, 0.8443], ["O", 0.846, 0.6293, 0.7548], ["Be", 0.7556, 0.3776, 0.6915], ["O", 0.1842, 0.3546, 0.6146], ["Ge", 0.4561, 0.9932, 0.6495], ["O", 0.106, 0.0838, 0.883], ["O", 0.1616, 0.8266, 0.6111], ["O", 0.225, 0.3687, 0.774], ["O", 0.2765, 0.4696, 0.8475], ["Be", 0.8521, 0.0397, 0.7576], ["O", 0.5566, 0.9252, 0.7608], ["Ge", 0.5232, 0.5397, 0.9272], ["O", 0.3336, 0.8978, 0.806], ["O", 0.0047, 0.9756, 0.6144], ["O", 0.1438, 0.8821, 0.7109], ["O", 0.3491, 0.1694, 0.9663], ["Ge", 0.4869, 0.3289, 0.71], ["O", 0.4382, 0.1402, 0.6611], ["Ge", 0.4037, 0.9367, 0.7717], ["O", 0.8513, 0.4012, 0.6647], ["O", 0.158, 0.8268, 0.9672], ["Ge", 0.587, 0.5453, 0.8125], ["O", 0.3689, 0.5436, 0.7272], ["O", 0.1456, 0.0329, 0.6619], ["O", 0.9339, 0.5847, 0.9152], ["Ge", 0.1679, 0.8926, 0.8122], ["O", 0.905, 0.8242, 0.9186], ["O", 0.5638, 0.5013, 0.6949], ["O", 0.8827, 0.475, 0.712], ["Ge", 0.3463, 0.9706, 0.9073], ["O", 0.7831, 0.6776, 0.8096], ["O", 0.9854, 0.2359, 0.8574], ["Ge", 0.0531, 0.3554, 0.7795], ["O", 0.6101, 0.7851, 0.7076], ["O", 0.3861, 0.2739, 0.8581], ["O", 0.7723, 0.0606, 0.7243], ["Ge", 0.0236, 0.4735, 0.6866], ["O", 0.1887, 0.05, 0.827], ["Be", 0.82, 0.6128, 0.9295], ["O", 0.3458, 0.6859, 0.9651], ["O", 0.8342, 0.1662, 0.6147], ["Ge", 0.8935, 0.483, 0.8854], ["O", 0.0284, 0.3193, 0.9155], ["Ge", 0.2477, 0.0968, 0.8621], ["Ge", 0.5855, 0.9183, 0.7239], ["Ge", 0.8833, 0.4881, 0.7492], ["O", 0.4847, 0.4952, 0.9636], ["O", 0.9945, 0.5229, 0.6139], ["O", 0.2613, 0.8015, 0.7526], ["O", 0.492, 0.004, 0.6131], ["Ge", 0.5038, 0.1737, 0.9519], ["O", 0.0538, 0.7421, 0.8327], ["Ge", 0.3969, 0.4372, 0.8668], ["O", 0.8447, 0.6849, 0.6132], ["O", 0.3256, 0.3405, 0.6589], ["O", 0.7342, 0.3343, 0.7642], ["O", 0.4831, 0.5187, 0.6144], ["Ge", 0.0093, 0.3326, 0.9512], ["O", 0.0286, 0.7163, 0.6554], ["Ge", 0.3914, 0.479, 0.7593], ["O", 0.6589, 0.324, 0.9655], ["Ge", 0.9301, 0.9415, 0.8906], ["O", 0.8649, 0.8369, 0.8594], ["O", 0.6482, 0.8627, 0.9647], ["O", 0.8131, 0.8824, 0.7632], ["O", 0.8672, 0.6868, 0.9625], ["O", 0.6124, 0.2779, 0.7056], ["Ge", 0.4905, 0.8008, 0.9425], ["O", 0.0106, 0.051, 0.7139], ["Be", 0.8437, 0.4223, 0.6319], ["O", 0.6236, 0.0211, 0.6617], ["Ge", 0.5606, 0.2947, 0.7726], ["O", 0.5145, 0.5986, 0.7845], ["O", 0.0385, 0.4852, 0.7584], ["O", 0.3201, 0.1553, 0.612], ["Ge", 0.1542, 0.0394, 0.6995], ["O", 0.4393, 0.9223, 0.7073], ["Ge", 0.2512, 0.8028, 0.7156], ["O", 0.1602, 0.3338, 0.9663], ["O", 0.179, 0.9362, 0.9193], ["Ge", 0.1674, 0.6772, 0.6379], ["Ge", 0.0935, 0.4164, 0.847], ["O", 0.3024, 0.6514, 0.6143], ["O", 0.308, 0.8269, 0.6579], ["Ge", 0.043, 0.8656, 0.9458], ["Ge", 0.0048, 0.8212, 0.6298], ["O", 0.7893, 0.2902, 0.8882], ["O", 0.1653, 0.6247, 0.7055], ["O", 0.5528, 0.3695, 0.8048], ["O", 0.8754, 0.0386, 0.6641], ["O", 0.5409, 0.7072, 0.9193], ["O", 0.3802, 0.4339, 0.9032], ["O", 0.8257, 0.0251, 0.8971], ["O", 0.6795, 0.8626, 0.6163], ["O", 0.421, 0.8634, 0.9156], ["O", 0.4203, 0.6211, 0.6635], ["O", 0.0186, 0.9955, 0.9652], ["Ge", 0.8979, 0.2093, 0.89], ["Ge", 0.3322, 0.4837, 0.6368], ["O", 0.0125, 0.3095, 0.6986], ["O", 0.0081, 0.4854, 0.9652], ["O", 0.703, 0.3526, 0.6147], ["O", 0.8017, 0.529, 0.8589], ["Ge", 0.8831, 0.7808, 0.7753], ["Ge", 0.4826, 0.6096, 0.6966], ["O", 0.305, 0.2028, 0.7099], ["O", 0.501, 0.0153, 0.9665], ["O", 0.1387, 0.5181, 0.6562]]}, "structure_after_r2scan": {"lattice_angstrom": [[9.228, 5.328, 0.0], [-9.228, 5.328, 0.0], [0.0, 0.0, 47.288]], "sites_fractional": [["Si", 0.9967, 0.5023, 0.579], ["Si", 0.1668, 0.8325, 0.576], ["Si", 0.0003, 0.995, 0.5795], ["Si", 0.1667, 0.3359, 0.5799], ["Si", 0.3277, 0.6637, 0.5794], ["Si", 0.3309, 0.1664, 0.5782], ["Si", 0.4949, 0.501, 0.5806], ["Si", 0.6666, 0.836, 0.5809], ["Si", 0.4969, 0.0001, 0.579], ["Si", 0.6708, 0.3355, 0.5812], ["Si", 0.8315, 0.6665, 0.5788], ["Si", 0.8319, 0.165, 0.58], ["C", 0.1651, 0.6652, 0.5652], ["C", 0.3326, 0.0007, 0.5651], ["C", 0.1635, 0.1666, 0.5666], ["C", 0.3312, 0.5005, 0.5658], ["C", 0.4977, 0.8318, 0.5673], ["C", 0.5008, 0.3349, 0.5678], ["C", 0.6639, 0.6674, 0.5676], ["C", 0.8343, 0.9994, 0.567], ["C", 0.6657, 0.1659, 0.5667], ["C", 0.8316, 0.5011, 0.5656], ["C", 0.9991, 0.8318, 0.5649], ["C", 0.9979, 0.3338, 0.5674], ["Si", 0.1663, 0.6658, 0.5257], ["Si", 0.3336, 0.0003, 0.5256], ["Si", 0.1655, 0.1666, 0.5264], ["Si", 0.333, 0.5002, 0.5263], ["Si", 0.4997, 0.8326, 0.5267], ["Si", 0.5008, 0.3341, 0.527], ["Si", 0.6658, 0.6668, 0.5269], ["Si", 0.8335, 0.9998, 0.5266], ["Si", 0.6666, 0.1668, 0.5267], ["Si", 0.8328, 0.5, 0.5262], ["Si", 0.9995, 0.833, 0.5256], ["Si", 0.9994, 0.3332, 0.5267], ["C", 0.1667, 0.5, 0.5131], ["C", 0.3333, 0.8333, 0.5131], ["C", 0.1667, 1.0, 0.5131], ["C", 0.3333, 0.3333, 0.5131], ["C", 0.5, 0.6667, 0.5131], ["C", 0.5, 0.1667, 0.5131], ["C", 0.6667, 0.5, 0.5131], ["C", 0.8333, 0.8333, 0.5131], ["C", 0.6667, 1.0, 0.5131], ["C", 0.8333, 0.3333, 0.5131], ["C", 0.0, 0.6667, 0.5131], ["C", 0.0, 0.1667, 0.5131], ["Si", 0.1667, 0.5, 0.473], ["Si", 0.3333, 0.8333, 0.473], ["Si", 0.1667, 1.0, 0.473], ["Si", 0.3333, 0.3333, 0.473], ["Si", 0.5, 0.6667, 0.473], ["Si", 0.5, 0.1667, 0.473], ["Si", 0.6667, 0.5, 0.473], ["Si", 0.8333, 0.8333, 0.473], ["Si", 0.6667, 1.0, 0.473], ["Si", 0.8333, 0.3333, 0.473], ["Si", 0.0, 0.6667, 0.473], ["Si", 0.0, 0.1667, 0.473], ["C", 0.1667, 0.6667, 0.4597], ["C", 0.3333, 0.0, 0.4597], ["C", 0.1667, 0.1667, 0.4597], ["C", 0.3333, 0.5, 0.4597], ["C", 0.5, 0.8333, 0.4597], ["C", 0.5, 0.3333, 0.4597], ["C", 0.6667, 0.6667, 0.4597], ["C", 0.8333, 0.0, 0.4597], ["C", 0.6667, 0.1667, 0.4597], ["C", 0.8333, 0.5, 0.4597], ["C", 0.0, 0.8333, 0.4597], ["C", 0.0, 0.3333, 0.4597], ["Si", 0.1667, 0.6667, 0.4198], ["Si", 0.3333, 0.0, 0.4198], ["Si", 0.1667, 0.1667, 0.4198], ["Si", 0.3333, 0.5, 0.4198], ["Si", 0.5, 0.8333, 0.4198], ["Si", 0.5, 0.3333, 0.4198], ["Si", 0.6667, 0.6667, 0.4198], ["Si", 0.8333, 0.0, 0.4198], ["Si", 0.6667, 0.1667, 0.4198], ["Si", 0.8333, 0.5, 0.4198], ["Si", 0.0, 0.8333, 0.4198], ["Si", 0.0, 0.3333, 0.4198], ["C", 1.0, 0.5, 0.4066], ["C", 0.1667, 0.8333, 0.4066], ["C", 0.0, 0.0, 0.4066], ["C", 0.1667, 0.3333, 0.4066], ["C", 0.3333, 0.6667, 0.4066], ["C", 0.3333, 0.1667, 0.4066], ["C", 0.5, 0.5, 0.4066], ["C", 0.6667, 0.8333, 0.4066], ["C", 0.5, 1.0, 0.4066], ["C", 0.6667, 0.3333, 0.4066], ["C", 0.8333, 0.6667, 0.4066], ["C", 0.8333, 0.1667, 0.4066], ["Si", 1.0, 0.5, 0.3665], ["Si", 0.1667, 0.8333, 0.3665], ["Si", 0.0, 0.0, 0.3665], ["Si", 0.1667, 0.3333, 0.3665], ["Si", 0.3333, 0.6667, 0.3665], ["Si", 0.3333, 0.1667, 0.3665], ["Si", 0.5, 0.5, 0.3665], ["Si", 0.6667, 0.8333, 0.3665], ["Si", 0.5, 1.0, 0.3665], ["Si", 0.6667, 0.3333, 0.3665], ["Si", 0.8333, 0.6667, 0.3665], ["Si", 0.8333, 0.1667, 0.3665], ["C", 0.1667, 0.6667, 0.3532], ["C", 0.3333, 0.0, 0.3532], ["C", 0.1667, 0.1667, 0.3532], ["C", 0.3333, 0.5, 0.3532], ["C", 0.5, 0.8333, 0.3532], ["C", 0.5, 0.3333, 0.3532], ["C", 0.6667, 0.6667, 0.3532], ["C", 0.8333, 0.0, 0.3532], ["C", 0.6667, 0.1667, 0.3532], ["C", 0.8333, 0.5, 0.3532], ["C", 0.0, 0.8333, 0.3532], ["C", 0.0, 0.3333, 0.3532], ["H", 0.1667, 0.6667, 0.3306], ["H", 0.3333, 0.0, 0.3306], ["H", 0.1667, 0.1667, 0.3306], ["H", 0.3333, 0.5, 0.3306], ["H", 0.5, 0.8333, 0.3306], ["H", 0.5, 0.3333, 0.3306], ["H", 0.6667, 0.6667, 0.3306], ["H", 0.8333, 0.0, 0.3306], ["H", 0.6667, 0.1667, 0.3306], ["H", 0.8333, 0.5, 0.3306], ["H", 0.0, 0.8333, 0.3306], ["H", 0.0, 0.3333, 0.3306], ["Si", 0.0032, 0.4982, 0.9999], ["Si", 0.1674, 0.8317, 0.0018], ["Si", 0.0034, 0.9983, 0.9995], ["Si", 0.1682, 0.3332, 0.0009], ["Si", 0.3352, 0.6686, 0.0001], ["Si", 0.3344, 0.1665, 0.0012], ["Si", 0.4986, 0.4991, 0.9982], ["Si", 0.6643, 0.8379, 0.9985], ["Si", 0.5002, 0.0007, 0.0018], ["Si", 0.6677, 0.3332, 0.0005], ["Si", 0.84, 0.6688, 0.9978], ["Si", 0.8353, 0.1673, 0.0003], ["C", 0.1677, 0.6648, 0.0135], ["C", 0.3337, 0.9998, 0.0144], ["C", 0.1678, 0.1663, 0.0132], ["C", 0.3352, 0.501, 0.0129], ["C", 0.4999, 0.8343, 0.0139], ["C", 0.5017, 0.3355, 0.0133], ["C", 0.6688, 0.6684, 0.0102], ["C", 0.835, 0.9995, 0.0121], ["C", 0.6687, 0.1672, 0.0137], ["C", 0.8354, 0.5007, 0.0119], ["C", 0.0001, 0.8322, 0.0139], ["C", 0.0011, 0.3326, 0.0143], ["Si", 0.1668, 0.6658, 0.0533], ["Si", 0.3332, 0.9998, 0.0537], ["Si", 0.1667, 0.1663, 0.0532], ["Si", 0.3338, 0.5002, 0.0529], ["Si", 0.4998, 0.8334, 0.0534], ["Si", 0.5003, 0.3342, 0.0531], ["Si", 0.6673, 0.6671, 0.0519], ["Si", 0.8336, 0.9996, 0.0527], ["Si", 0.6672, 0.1668, 0.0534], ["Si", 0.8336, 0.5003, 0.0526], ["Si", 0.9992, 0.8328, 0.0533], ["Si", 0.0001, 0.3332, 0.0535], ["C", 0.1667, 0.5, 0.0664], ["C", 0.3333, 0.8333, 0.0664], ["C", 0.1667, 1.0, 0.0664], ["C", 0.3333, 0.3333, 0.0664], ["C", 0.5, 0.6667, 0.0664], ["C", 0.5, 0.1667, 0.0664], ["C", 0.6667, 0.5, 0.0664], ["C", 0.8333, 0.8333, 0.0664], ["C", 0.6667, 1.0, 0.0664], ["C", 0.8333, 0.3333, 0.0664], ["C", 0.0, 0.6667, 0.0664], ["C", 0.0, 0.1667, 0.0664], ["Si", 0.1667, 0.5, 0.1065], ["Si", 0.3333, 0.8333, 0.1065], ["Si", 0.1667, 1.0, 0.1065], ["Si", 0.3333, 0.3333, 0.1065], ["Si", 0.5, 0.6667, 0.1065], ["Si", 0.5, 0.1667, 0.1065], ["Si", 0.6667, 0.5, 0.1065], ["Si", 0.8333, 0.8333, 0.1065], ["Si", 0.6667, 1.0, 0.1065], ["Si", 0.8333, 0.3333, 0.1065], ["Si", 0.0, 0.6667, 0.1065], ["Si", 0.0, 0.1667, 0.1065], ["C", 0.1667, 0.6667, 0.1198], ["C", 0.3333, 0.0, 0.1198], ["C", 0.1667, 0.1667, 0.1198], ["C", 0.3333, 0.5, 0.1198], ["C", 0.5, 0.8333, 0.1198], ["C", 0.5, 0.3333, 0.1198], ["C", 0.6667, 0.6667, 0.1198], ["C", 0.8333, 0.0, 0.1198], ["C", 0.6667, 0.1667, 0.1198], ["C", 0.8333, 0.5, 0.1198], ["C", 0.0, 0.8333, 0.1198], ["C", 0.0, 0.3333, 0.1198], ["Si", 0.1667, 0.6667, 0.1597], ["Si", 0.3333, 0.0, 0.1597], ["Si", 0.1667, 0.1667, 0.1597], ["Si", 0.3333, 0.5, 0.1597], ["Si", 0.5, 0.8333, 0.1597], ["Si", 0.5, 0.3333, 0.1597], ["Si", 0.6667, 0.6667, 0.1597], ["Si", 0.8333, 0.0, 0.1597], ["Si", 0.6667, 0.1667, 0.1597], ["Si", 0.8333, 0.5, 0.1597], ["Si", 0.0, 0.8333, 0.1597], ["Si", 0.0, 0.3333, 0.1597], ["C", 1.0, 0.5, 0.1729], ["C", 0.1667, 0.8333, 0.1729], ["C", 0.0, 0.0, 0.1729], ["C", 0.1667, 0.3333, 0.1729], ["C", 0.3333, 0.6667, 0.1729], ["C", 0.3333, 0.1667, 0.1729], ["C", 0.5, 0.5, 0.1729], ["C", 0.6667, 0.8333, 0.1729], ["C", 0.5, 1.0, 0.1729], ["C", 0.6667, 0.3333, 0.1729], ["C", 0.8333, 0.6667, 0.1729], ["C", 0.8333, 0.1667, 0.1729], ["Si", 1.0, 0.5, 0.213], ["Si", 0.1667, 0.8333, 0.213], ["Si", 0.0, 0.0, 0.213], ["Si", 0.1667, 0.3333, 0.213], ["Si", 0.3333, 0.6667, 0.213], ["Si", 0.3333, 0.1667, 0.213], ["Si", 0.5, 0.5, 0.213], ["Si", 0.6667, 0.8333, 0.213], ["Si", 0.5, 1.0, 0.213], ["Si", 0.6667, 0.3333, 0.213], ["Si", 0.8333, 0.6667, 0.213], ["Si", 0.8333, 0.1667, 0.213], ["C", 0.1667, 0.6667, 0.2263], ["C", 0.3333, 0.0, 0.2263], ["C", 0.1667, 0.1667, 0.2263], ["C", 0.3333, 0.5, 0.2263], ["C", 0.5, 0.8333, 0.2263], ["C", 0.5, 0.3333, 0.2263], ["C", 0.6667, 0.6667, 0.2263], ["C", 0.8333, 0.0, 0.2263], ["C", 0.6667, 0.1667, 0.2263], ["C", 0.8333, 0.5, 0.2263], ["C", 0.0, 0.8333, 0.2263], ["C", 0.0, 0.3333, 0.2263], ["H", 0.1667, 0.6667, 0.2489], ["H", 0.3333, 0.0, 0.2489], ["H", 0.1667, 0.1667, 0.2489], ["H", 0.3333, 0.5, 0.2489], ["H", 0.5, 0.8333, 0.2489], ["H", 0.5, 0.3333, 0.2489], ["H", 0.6667, 0.6667, 0.2489], ["H", 0.8333, 0.0, 0.2489], ["H", 0.6667, 0.1667, 0.2489], ["H", 0.8333, 0.5, 0.2489], ["H", 0.0, 0.8333, 0.2489], ["H", 0.0, 0.3333, 0.2489], ["Ge", 0.2998, 0.1652, 0.6471], ["O", 0.0444, 0.4986, 0.8677], ["O", 0.3186, 0.9682, 0.8718], ["O", 0.9302, 0.1432, 0.7717], ["Ge", 0.9057, 0.0983, 0.6966], ["O", 0.0355, 0.3874, 0.812], ["O", 0.4834, 0.3455, 0.7484], ["O", 0.848, 0.1808, 0.9655], ["O", 0.4309, 0.0825, 0.768], ["O", 0.0606, 0.8409, 0.782], ["O", 0.666, 0.5173, 0.918], ["Ge", 0.7443, 0.0085, 0.6374], ["O", 0.5458, 0.5399, 0.8467], ["O", 0.4738, 0.1414, 0.9166], ["Ge", 0.8709, 0.6729, 0.8453], ["O", 0.8352, 0.5879, 0.7568], ["Be", 0.7528, 0.3548, 0.6912], ["O", 0.1785, 0.3455, 0.6145], ["Ge", 0.4519, 0.9822, 0.6493], ["O", 0.0957, 0.058, 0.8812], ["O", 0.1603, 0.821, 0.6113], ["O", 0.2233, 0.3375, 0.7754], ["O", 0.2649, 0.4435, 0.8481], ["Be", 0.8529, 0.0049, 0.756], ["O", 0.5505, 0.8932, 0.7616], ["Ge", 0.5193, 0.5289, 0.9275], ["O", 0.3217, 0.857, 0.8063], ["O", 0.0035, 0.9701, 0.6145], ["O", 0.1425, 0.8616, 0.7113], ["O", 0.3465, 0.1649, 0.9665], ["Ge", 0.4821, 0.2982, 0.7094], ["O", 0.4298, 0.1265, 0.6616], ["Ge", 0.3957, 0.9021, 0.7723], ["O", 0.8487, 0.3867, 0.6642], ["O", 0.1616, 0.8263, 0.9677], ["Ge", 0.5807, 0.5152, 0.8123], ["O", 0.3578, 0.5057, 0.727], ["O", 0.1396, 0.0142, 0.6616], ["O", 0.9257, 0.5665, 0.9139], ["Ge", 0.1616, 0.862, 0.8129], ["O", 0.9003, 0.804, 0.9189], ["O", 0.5572, 0.472, 0.6951], ["O", 0.8782, 0.4473, 0.7124], ["Ge", 0.3415, 0.9588, 0.9086], ["O", 0.7759, 0.6522, 0.8101], ["O", 0.9731, 0.2082, 0.8587], ["Ge", 0.0485, 0.3189, 0.7796], ["O", 0.6011, 0.7508, 0.7095], ["O", 0.3766, 0.252, 0.8579], ["O", 0.7672, 0.0293, 0.7243], ["Ge", 0.0196, 0.4528, 0.6857], ["O", 0.1908, 0.0254, 0.8261], ["Be", 0.8211, 0.611, 0.9282], ["O", 0.3439, 0.6802, 0.9655], ["O", 0.8326, 0.1598, 0.6151], ["Ge", 0.8808, 0.4563, 0.8854], ["O", 0.0202, 0.3056, 0.9158], ["Ge", 0.2416, 0.0731, 0.8616], ["Ge", 0.58, 0.8878, 0.7247], ["Ge", 0.8775, 0.4515, 0.7495], ["O", 0.483, 0.4892, 0.9637], ["O", 0.9935, 0.517, 0.614], ["O", 0.2556, 0.7725, 0.752], ["O", 0.4904, 0.9968, 0.6133], ["Ge", 0.5006, 0.1687, 0.9524], ["O", 0.0457, 0.7196, 0.8349], ["Ge", 0.3886, 0.4148, 0.8671], ["O", 0.8437, 0.6802, 0.6135], ["O", 0.3126, 0.3235, 0.6591], ["O", 0.7278, 0.296, 0.764], ["O", 0.4779, 0.5079, 0.6149], ["Ge", 0.0071, 0.3283, 0.9517], ["O", 0.0263, 0.7071, 0.6551], ["Ge", 0.3854, 0.444, 0.7589], ["O", 0.656, 0.3201, 0.9654], ["Ge", 0.9221, 0.9182, 0.8906], ["O", 0.85, 0.8091, 0.86], ["O", 0.6473, 0.8572, 0.9645], ["O", 0.81, 0.8474, 0.7621], ["O", 0.8708, 0.681, 0.9627], ["O", 0.6109, 0.2514, 0.7057], ["Ge", 0.4886, 0.7911, 0.943], ["O", 0.0053, 0.0287, 0.7134], ["Be", 0.8416, 0.4154, 0.6315], ["O", 0.6206, 0.0127, 0.6615], ["Ge", 0.5568, 0.2629, 0.7729], ["O", 0.511, 0.5659, 0.7835], ["O", 0.0321, 0.4476, 0.7585], ["O", 0.3192, 0.1471, 0.6121], ["Ge", 0.1487, 0.0155, 0.6991], ["O", 0.4378, 0.8979, 0.7078], ["Ge", 0.2482, 0.7794, 0.7149], ["O", 0.158, 0.3294, 0.9663], ["O", 0.1707, 0.9208, 0.9192], ["Ge", 0.1637, 0.6672, 0.6373], ["Ge", 0.0813, 0.3864, 0.8473], ["O", 0.2998, 0.6456, 0.6145], ["O", 0.3052, 0.8154, 0.6583], ["Ge", 0.04, 0.8564, 0.9471], ["Ge", 0.0043, 0.8154, 0.6296], ["O", 0.7765, 0.2638, 0.8889], ["O", 0.1574, 0.5999, 0.7061], ["O", 0.5545, 0.3422, 0.8049], ["O", 0.8651, 0.0155, 0.6636], ["O", 0.5315, 0.6933, 0.9192], ["O", 0.3773, 0.4177, 0.9034], ["O", 0.8203, 0.0031, 0.8985], ["O", 0.6742, 0.8533, 0.616], ["O", 0.4216, 0.8563, 0.9162], ["O", 0.4138, 0.6018, 0.6645], ["O", 0.0145, 0.9886, 0.965], ["Ge", 0.8891, 0.1871, 0.8916], ["Ge", 0.3252, 0.4701, 0.6367], ["O", 0.0047, 0.2857, 0.6974], ["O", 0.0088, 0.4829, 0.9652], ["O", 0.7008, 0.3472, 0.6147], ["O", 0.7877, 0.4998, 0.8585], ["Ge", 0.8764, 0.7452, 0.7756], ["Ge", 0.4736, 0.5783, 0.6968], ["O", 0.2986, 0.1781, 0.7102], ["O", 0.4999, 0.0121, 0.9667], ["O", 0.1376, 0.5071, 0.6558]]}, "definitions": "The barrier for holes is the channel's valence edge less the insulator's, and that for electrons is the insulator's conduction edge less the channel's. By our own rule, the glass's valence edge passes over one filled level for every 20 anions, which in oxides usually puts it 0.2 to 0.7 eV under the highest, and with nitrogen can put it further. Its conduction edge passes over up to as many empty levels that are spread over fewer than ten atoms.", "run_times": ["r²SCAN and HSE06 on the channel's crystal (8 atoms): 8 s on 16 vCPUs (Intel Xeon).", "melt, quench and vibrations of the glass with PET-MAD, 6 runs (116 atoms): 1,809 to 2,325 s each on 4 vCPUs (AMD EPYC).", "r²SCAN relaxation of the glass in the DFT code, 6 runs (116 atoms): 219 to 314 s each on 16 vCPUs (Intel Xeon).", "levels of the glass in the DFT code, once with HSE06 and twice with dielectric-dependent PBE0, 6 runs (116 atoms): 659 to 885 s each on 16 vCPUs (Intel Xeon).", "melt and quench of the insulator on the channel with PET-MAD, 10 runs (290 atoms): 840 to 2,121 s each on 16 vCPUs (AMD EPYC, Intel Xeon).", "r²SCAN relaxation of the stack in the DFT code, 10 runs (386 atoms): 261 to 732 s each on 16 vCPUs (Intel Xeon)."]}